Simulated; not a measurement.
{"material": "amorphous SiO₂/largely crystalline HfO₂ with an oxide layer of 75% La and 25% Nb", "family": "dipole layers between amorphous silica and largely crystalline hafnia", "design": {"dopant": "Nb", "codopant": "La", "share": 75}, "added_cations_1e14_per_cm2": {"La": 5.44, "Nb": 1.81}, "method": "Learned potentials made this structure. NEP89 quenched the two films, and PET-MAD relaxed them, and then, with every mass set to 25 u, melted the middle of the stack at 5000 K, held it at 3200 K for 4.5 ps, cooled it to 1400 K in 9 ps and then to 100 K, and relaxed it. r²SCAN at 500 eV (PAW, Γ point, dipole correction) then relaxed it for up to 12 steps, towards 0.12 eV/Å. Atoms tagged 0 stayed where the potentials put them, and those tagged 2 moved as one body. The undoped stacks' and crystalline oxides' values were calculated beforehand in the DFT code, with the same PAW files. A threshold shift is the vacuum step of a blank, which is the same stack with a layer of HfO₂, less this stack's.", "check_against_measurements": "This method missed its check: for six elements, differences between mean shifts were 0.32 V off, where 0.25 was allowed and predicting no change gives 0.44. That supports a large change's direction, and not its size. The other quantities are unchecked. No measured shift was compared for Nb.", "limits": "There is no silicon channel, gate metal or fixed charge, and the layer was put at the interface by hand. The potentials have no explicit long-range electrostatics. PET-MAD's energies favour large dipoles more than r²SCAN's do, so it probably exaggerates differences between layers. The slab's free faces can set its gap. The melt's height is fixed by an assumed volume for each oxide, which the added thickness mostly repeats.", "note": "This is one small glass. Its step scatters from glass to glass by 0.6 to 1.2 V, depending on the layer, so only the mean of many is a prediction. A state's shares are as the DFT code divides it among the atoms, and another division would give other shares.", "zero_of_the_shifts": "The blank only adds HfO₂ to HfO₂, which should shift nothing, yet its vacuum step lies 0.26 ± 0.05 V from that of the stack with no layer, for an unknown cause. So the zero of these shifts is unsure by about that much, and those from the blank were mostly more negative than the measured ones.", "threshold_shift_of_all_cells_V": {"mean": -0.548, "standard_error": 0.065, "cells": 128, "mean_from_the_stack_with_no_layer": -0.283}, "r2SCAN": {"vacuum_step_hafnia_less_silica_eV": 0.104, "slab_gap_eV": 3.156, "highest_filled_state_shares": {"O": 0.94, "Si": 0.0, "Hf": 0.03, "La": 0.02, "Nb": 0.0}, "lowest_empty_state_shares": {"O": 0.31, "Si": 0.02, "Hf": 0.0, "La": 0.02, "Nb": 0.65}, "threshold_shift_V": -1.794, "largest_force_left_eV_per_angstrom": 0.054, "dopants": {"La": {"effective_coordination_number": 5.7, "oxygen_bond_angstrom": 2.467, "share_of_its_oxygens_on_Si": 0.3, "share_of_its_oxygens_on_Hf": 0.65}, "Nb": {"effective_coordination_number": 4.77, "oxygen_bond_angstrom": 1.932, "share_of_its_oxygens_on_Si": 0.56, "share_of_its_oxygens_on_Hf": 0.0}}, "Si_O_Si_bridges": 41, "oxygens_on_one_Si": 13, "O_O_bonds": 0}, "structure_from_the_learned_potentials": {"cell_angstrom": [10.5, 10.5, 30.0], "elements": "O O O O O O O O O Si O O Si Si O Si Si Si O O O O O O O Si O O O O O Si O O O O O O O O O O Si Si Si O Si O O O Si O O O Si Si O O Si Si Si O Si O Si Si O O Si O Si Si O Hf O O O O O O O Hf Hf O O O Hf Hf O Hf O O O Hf Hf O Hf O O O Hf O O O O O O Hf O O O O Hf O O Hf O Hf Hf O O O O Hf O Hf O O O O O Hf O Hf Hf O Hf Hf O Hf O Hf O O O O La O La O O O O O La O O La Nb Nb O O O La O La", "tags": "1001000100101011101011011101100011011110001100100000001011101111101100002221211212211121211222111111121212112122211111221221121112222212212221221111111111111111111111", "positions_angstrom": [[2.796, 1.891, 10.751], [7.977, 2.748, 7.045], [0.426, 9.484, 7.627], [4.455, 7.984, 19.588], [2.584, 2.646, 5.917], [4.185, 0.449, 6.379], [9.515, 9.741, 5.441], [1.656, 5.63, 10.071], [2.039, 4.202, 7.944], [7.746, 1.691, 8.24], [4.854, 7.723, 16.097], [6.371, 1.012, 7.784], [2.425, 0.698, 9.577], [0.568, 9.525, 6.001], [6.724, 3.034, 13.849], [5.221, 4.843, 9.765], [1.461, 6.247, 11.549], [9.56, 9.828, 8.415], [6.306, 10.094, 10.427], [1.297, 8.131, 5.504], [8.62, 6.377, 10.179], [3.566, 10.159, 9.943], [8.597, 4.931, 5.804], [8.367, 8.046, 12.182], [7.452, 1.977, 9.834], [1.446, 1.276, 11.75], [0.085, 3.268, 6.416], [9.106, 3.873, 12.976], [5.29, 5.59, 11.205], [8.351, 9.051, 7.66], [9.152, 0.88, 8.245], [5.559, 10.349, 7.037], [4.156, 6.082, 17.813], [0.942, 5.096, 12.545], [2.138, 6.81, 7.679], [0.308, 7.384, 11.417], [9.47, 9.043, 9.878], [5.371, 1.576, 11.659], [3.697, 3.48, 12.552], [9.245, 4.48, 8.387], [2.243, 1.184, 8.07], [7.773, 6.522, 7.755], [0.208, 3.716, 13.003], [4.547, 6.931, 11.773], [9.147, 3.828, 6.879], [1.614, 5.299, 5.621], [4.204, 2.652, 11.335], [8.038, 7.598, 5.418], [1.598, 0.23, 5.668], [6.657, 4.666, 9.014], [1.607, 3.85, 6.425], [4.051, 5.562, 8.937], [10.165, 6.702, 6.784], [6.602, 9.758, 5.897], [6.776, 1.043, 10.98], [1.216, 6.734, 6.344], [1.045, 0.402, 10.391], [5.935, 5.156, 16.046], [4.985, 9.377, 9.834], [2.69, 1.112, 6.5], [7.852, 4.205, 13.973], [2.925, 6.812, 12.04], [9.303, 7.728, 10.86], [4.764, 7.985, 10.558], [4.667, 6.083, 16.227], [8.066, 5.465, 8.935], [4.706, 3.335, 9.977], [7.696, 0.884, 12.287], [8.619, 6.443, 6.382], [5.19, 9.317, 8.268], [2.451, 5.576, 8.692], [8.099, 9.102, 6.048], [5.591, 3.984, 22.765], [4.121, 7.485, 24.152], [2.825, 2.238, 24.527], [9.298, 2.54, 20.382], [5.268, 9.234, 24.578], [7.011, 5.898, 20.922], [7.374, 5.706, 13.53], [8.12, 3.986, 22.575], [6.716, 9.543, 14.165], [6.707, 5.734, 23.056], [1.456, 2.238, 23.052], [6.514, 4.354, 18.896], [3.203, 5.505, 15.639], [2.028, 4.416, 18.866], [1.458, 9.236, 23.05], [3.019, 3.795, 20.463], [0.019, 2.234, 24.579], [8.316, 7.544, 20.271], [9.322, 5.152, 19.571], [2.826, 9.239, 24.525], [2.824, 5.74, 24.526], [4.121, 0.484, 24.155], [0.086, 3.47, 19.081], [2.016, 7.34, 18.588], [3.203, 1.344, 17.707], [5.292, 7.462, 13.1], [7.4, 0.655, 18.462], [4.89, 1.111, 14.422], [5.582, 6.121, 19.333], [2.871, 7.486, 22.568], [0.306, 6.898, 16.688], [5.266, 5.734, 24.578], [3.638, 2.114, 19.55], [8.075, 5.737, 24.531], [9.628, 8.012, 18.874], [1.366, 0.474, 20.148], [0.341, 3.987, 22.766], [1.094, 1.797, 18.323], [0.342, 7.487, 22.765], [0.019, 9.236, 24.578], [9.372, 7.486, 24.158], [8.413, 4.081, 15.485], [10.035, 0.031, 19.922], [7.846, 3.953, 20.442], [8.96, 3.055, 17.857], [3.734, 8.523, 17.731], [4.12, 3.984, 24.156], [8.121, 0.486, 22.573], [7.457, 9.245, 20.766], [8.077, 2.238, 24.532], [8.122, 7.485, 22.573], [0.552, 8.722, 17.606], [1.739, 9.097, 20.946], [6.708, 2.236, 23.058], [6.844, 2.222, 20.934], [4.501, 10.291, 17.188], [4.295, 2.765, 16.846], [2.87, 0.486, 22.569], [5.593, 0.486, 22.765], [9.373, 0.485, 24.156], [0.342, 0.486, 22.761], [1.456, 5.738, 23.052], [2.716, 7.287, 20.533], [5.267, 2.235, 24.582], [6.709, 9.236, 23.055], [8.156, 0.702, 20.299], [5.595, 7.485, 22.764], [9.371, 3.985, 24.159], [8.076, 9.238, 24.53], [1.865, 5.702, 17.255], [2.868, 3.986, 22.571], [0.018, 5.736, 24.58], [0.434, 4.326, 17.049], [2.272, 1.204, 15.853], [7.55, 9.524, 16.892], [9.857, 9.991, 16.681], [6.622, 2.883, 17.05], [0.488, 2.533, 11.9], [1.616, 5.706, 21.012], [2.213, 9.992, 18.516], [2.016, 0.524, 13.0], [1.413, 2.46, 20.894], [8.834, 5.712, 17.118], [4.152, 5.517, 20.57], [7.999, 7.558, 15.347], [3.298, 9.87, 14.682], [7.226, 7.623, 13.682], [6.686, 1.017, 13.97], [7.131, 7.276, 18.624], [7.705, 1.14, 15.543], [0.833, 3.234, 14.397], [3.272, 3.142, 14.758], [2.261, 8.64, 16.293], [10.273, 1.967, 16.188]]}, "structure_after_r2SCAN": {"cell_angstrom": [10.5, 10.5, 30.0], "elements": "O O O O O O O O O Si O O Si Si O Si Si Si O O O O O O O Si O O O O O Si O O O O O O O O O O Si Si Si O Si O O O Si O O O Si Si O O Si Si Si O Si O Si Si O O Si O Si Si O Hf O O O O O O O Hf Hf O O O Hf Hf O Hf O O O Hf Hf O Hf O O O Hf O O O O O O Hf O O O O Hf O O Hf O Hf Hf O O O O Hf O Hf O O O O O Hf O Hf Hf O Hf Hf O Hf O Hf O O O O La O La O O O O O La O O La Nb Nb O O O La O La", "tags": "1001000100101011101011011101100011011110001100100000001011101111101100002221211212211121211222111111121212112122211111221221121112222212212221221111111111111111111111", "positions_angstrom": [[2.749, 1.96, 10.737], [7.977, 2.748, 7.045], [0.426, 9.484, 7.627], [4.35, 8.33, 19.607], [2.584, 2.646, 5.917], [4.185, 0.449, 6.379], [9.515, 9.741, 5.441], [1.622, 5.653, 10.044], [2.039, 4.202, 7.944], [7.746, 1.691, 8.24], [4.69, 8.061, 16.026], [6.371, 1.012, 7.784], [2.422, 0.741, 9.592], [0.568, 9.525, 6.001], [6.669, 3.231, 13.73], [5.224, 4.862, 9.779], [1.443, 6.289, 11.517], [9.56, 9.828, 8.415], [6.315, 10.15, 10.426], [1.297, 8.131, 5.504], [8.611, 6.401, 10.17], [3.596, 10.242, 9.949], [8.597, 4.931, 5.804], [8.335, 8.159, 12.152], [7.437, 2.014, 9.817], [1.354, 1.367, 11.716], [0.085, 3.268, 6.416], [9.036, 4.077, 12.882], [5.289, 5.646, 11.197], [8.351, 9.051, 7.66], [9.152, 0.88, 8.245], [5.559, 10.349, 7.037], [4.043, 6.475, 17.79], [0.953, 5.14, 12.518], [2.138, 6.81, 7.679], [0.284, 7.418, 11.408], [9.468, 9.055, 9.865], [5.331, 1.604, 11.665], [3.644, 3.556, 12.531], [9.245, 4.48, 8.387], [2.243, 1.184, 8.07], [7.773, 6.522, 7.755], [0.118, 3.806, 12.926], [4.528, 6.986, 11.752], [9.147, 3.828, 6.879], [1.614, 5.299, 5.621], [4.166, 2.692, 11.35], [8.038, 7.598, 5.418], [1.598, 0.23, 5.668], [6.657, 4.666, 9.014], [1.607, 3.85, 6.425], [4.051, 5.562, 8.937], [10.165, 6.702, 6.784], [6.602, 9.758, 5.897], [6.769, 1.104, 10.995], [1.216, 6.734, 6.344], [1.023, 0.446, 10.363], [5.783, 5.478, 16.01], [4.997, 9.429, 9.838], [2.69, 1.112, 6.5], [7.781, 4.411, 13.889], [2.907, 6.852, 11.984], [9.274, 7.76, 10.868], [4.752, 8.029, 10.53], [4.524, 6.419, 16.191], [8.066, 5.465, 8.935], [4.708, 3.356, 9.994], [7.682, 1.033, 12.3], [8.619, 6.443, 6.382], [5.19, 9.317, 8.268], [2.451, 5.576, 8.692], [8.099, 9.102, 6.048], [5.507, 4.397, 22.793], [4.037, 7.898, 24.18], [2.742, 2.651, 24.555], [9.182, 2.932, 20.354], [5.184, 9.647, 24.606], [6.904, 6.305, 20.921], [7.318, 5.917, 13.474], [8.036, 4.399, 22.603], [6.548, 9.749, 14.032], [6.624, 6.147, 23.084], [1.373, 2.65, 23.08], [6.478, 4.747, 18.85], [3.059, 5.813, 15.639], [1.891, 4.795, 18.869], [1.374, 9.649, 23.078], [2.871, 4.184, 20.48], [-0.065, 2.647, 24.607], [8.144, 7.979, 20.314], [9.221, 5.463, 19.474], [2.742, 9.652, 24.553], [2.74, 6.153, 24.554], [4.037, 0.897, 24.183], [-0.024, 3.799, 19.021], [1.9, 7.688, 18.637], [3.098, 1.652, 17.718], [5.222, 7.56, 13.082], [7.287, 0.986, 18.492], [4.765, 1.38, 14.395], [5.478, 6.475, 19.318], [2.787, 7.899, 22.596], [0.136, 7.26, 16.783], [5.182, 6.147, 24.606], [3.467, 2.473, 19.558], [7.991, 6.15, 24.559], [9.495, 8.427, 18.974], [1.299, 0.87, 20.185], [0.257, 4.4, 22.794], [1.005, 2.13, 18.307], [0.258, 7.9, 22.793], [-0.065, 9.649, 24.606], [9.288, 7.899, 24.186], [8.302, 4.31, 15.413], [9.952, 0.447, 19.955], [7.761, 4.356, 20.465], [8.883, 3.32, 17.783], [3.615, 8.838, 17.754], [4.036, 4.396, 24.184], [8.037, 0.899, 22.601], [7.305, 9.672, 20.816], [7.993, 2.651, 24.56], [8.039, 7.898, 22.601], [0.432, 9.074, 17.704], [1.649, 9.495, 20.974], [6.624, 2.649, 23.086], [6.753, 2.64, 20.942], [4.4, 10.59, 17.191], [4.2, 3.052, 16.827], [2.787, 0.899, 22.597], [5.509, 0.899, 22.794], [9.29, 0.898, 24.184], [0.258, 0.899, 22.79], [1.372, 6.15, 23.08], [2.62, 7.682, 20.566], [5.184, 2.648, 24.61], [6.625, 9.648, 23.083], [8.06, 1.105, 20.323], [5.511, 7.898, 22.792], [9.287, 4.398, 24.187], [7.993, 9.651, 24.558], [1.723, 6.069, 17.26], [2.784, 4.399, 22.599], [-0.066, 6.149, 24.608], [0.344, 4.668, 16.988], [2.185, 1.487, 15.865], [7.412, 9.8, 16.983], [9.72, 10.283, 16.711], [6.53, 3.188, 17.036], [0.382, 2.622, 11.806], [1.54, 6.092, 21.037], [2.109, 10.326, 18.539], [1.912, 0.621, 12.969], [1.286, 2.856, 20.917], [8.708, 5.983, 17.066], [4.064, 5.857, 20.548], [7.875, 7.814, 15.321], [3.22, 10.107, 14.725], [7.141, 7.832, 13.651], [6.556, 1.23, 13.942], [6.979, 7.718, 18.63], [7.517, 1.357, 15.545], [0.704, 3.305, 14.323], [3.145, 3.424, 14.765], [2.122, 8.927, 16.343], [10.154, 2.172, 16.181]]}, "run_times": ["melt and quench of 2 cells with the learned potential PET-MAD, 64 runs (166 atoms): 2,450 to 6,468 s each on 4 vCPUs (AMD EPYC, Intel Xeon).", "r²SCAN relaxation, 128 runs (166 atoms): 124 to 1,191 s each on 16 vCPUs (AMD EPYC, Intel Xeon).", "HSE06 single point, 4 runs (166 atoms): 526 to 824 s each on 16 vCPUs (AMD EPYC, Intel Xeon)."]}